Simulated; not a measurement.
{"formula": "Ag7Se3S", "space_group": "Cm", "property": "electric field gradients and quadrupole couplings", "method": {"name": "r²SCAN", "program": "dft", "known_error": "In our tests on 74 crystals, 83 quadrupole couplings of various elements lay typically 10% from the measured ones, and within 25% four times in five, though small ones can be far off."}, "notes": ["The gradients are for atoms at rest. Vzz is the tensor's principal value of largest size. A coupling is the size of eQVzz/h, for the isotope's tabulated quadrupole moment Q (Stone, IAEA, INDC(NDS)-0833, 2021). A site's number counts its element's sites in the structure's order."], "caution": "Some of these results are doubtful; see the notes after them.", "structure": {"cell": {"a": 9.103, "b": 8.173, "c": 7.761, "beta": 122.89}, "sites": [["Ag", "2a", 0, 0, 0], ["Ag", "2a", 0.1001, 0, 0.4377], ["Ag", "2a", 0.4857, 0, 0.0657], ["Ag", "4b", 0.2932, 0.3064, 0.1258], ["Ag", "4b", 0.4735, 0.2452, 0.5966], ["Se", "2a", 0.3199, 0, 0.3209], ["Se", "4b", 0.312, 0.2387, 0.8101], ["S", "2a", 0.7885, 0, 0.3774]], "relaxed_in": "r²SCAN", "starting_structure": "a calculated one from the Alexandria database"}, "values": {"sites": {"Ag1": {"Vzz_1e21_V_per_m2": 10.2, "asymmetry": 0.48}, "Ag2": {"Vzz_1e21_V_per_m2": -9.32, "asymmetry": 0.48}, "Ag3": {"Vzz_1e21_V_per_m2": 7.53, "asymmetry": 0.86}, "Ag4": {"Vzz_1e21_V_per_m2": -9.52, "asymmetry": 0.87}, "Ag5": {"Vzz_1e21_V_per_m2": -5.17, "asymmetry": 0.42}, "Se1": {"Vzz_1e21_V_per_m2": 8.03, "asymmetry": 0.13}, "Se2": {"Vzz_1e21_V_per_m2": -3.47, "asymmetry": 0.94}, "S": {"Vzz_1e21_V_per_m2": -2.24, "asymmetry": 0.68, "Vzz_axis": "at 80° to its shortest bond (to Ag)", "isotope": "33S", "quadrupole_coupling_size_MHz": 3.76, "highest_NQR_line_MHz": 2.02}}}, "ground_state": {"method": "r²SCAN", "program": "dft", "energy_above_hull_meV_per_atom": 43, "magnetic_order": "none"}, "notes_on_the_results": {"notes": ["By Löwdin's projections, S's p orbital along the axis of Vzz holds 1.64 electrons, and the two across it 1.61 each on average. These counts move charge from anions to cations, so they compare only between sites with like neighbours, and to about 0.03 electron. In our tests an imbalance of under 0.2 electron followed the gradient poorly.", "At Ag1, Ag2, Ag3, Ag4, Ag5, Se1 and Se2, a coarser mesh of k-points may change the gradient by up to a quarter, or by 0.04 × 10²¹ V/m² where it is small.", "Where the asymmetry is near 1, Vzz's sign and axis say little."]}, "run_times": {"this_property": ["r²SCAN single point with electric field gradients, 2 runs (11 atoms): 20 s (384 k-points) and 48 s (768 k-points) on 16 vCPUs (AMD EPYC).", "r²SCAN single point (11 atoms, 384 k-points): 37 s on 16 vCPUs (AMD EPYC).", "Together these used 28 vCPU-minutes."]}}